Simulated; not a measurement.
{"formula": "Cs2S2", "space_group": "P4_12_12", "property": "orbital make-up of the electronic states", "method": {"name": "r²SCAN+rVV10, with Löwdin's projections of the states", "program": "our DFT code", "known_error": "In our tests on 61 crystals, our DFT code and VASP agreed within 0.05 eV on a centre and 1 point on a share nine times in ten, but another choice of orbitals often changes a share by 10 to 60% of itself, and typically moves a centre by 0.1 eV, or by 0.3 for an early metal's d and 0.7 for a metal's p."}, "notes": ["Our DFT code projects the states on free atoms' orbitals, made orthogonal by Löwdin's method, and our own script averages over energy, so counts and shares are approximate.", "A shell's centre is the mean energy of the middle 80% of its filled states, over all its element's atoms, and its marks are the means around their 10% and 90% points. Its count includes its share of the bonds, so a formally empty shell has one too.", "Energies are from the valence-band top, and states are counted down to −17 eV. A shell may have gaps between its marks, so its centre is a mean and needn't be a level. Weight in a distant band can pull a mark far out, and the centre too.", "The shares of the highest filled and the lowest empty state are means over any states that are degenerate with them. Those within 0.3 eV can differ, since a flatter band nearby can outweigh that state.", "The empty d shell of Cs isn't projected on, so the other atoms' shares take in part of that weight.", "These states are calculated without spin–orbit coupling, which would split Cs 5p.", "The remaining notes are on the crystal's structure and ground state.", "The gap in r²SCAN+rVV10 is typically 20 to 30% too narrow, by our tests."], "caution": "Some of these results are doubtful; see the notes after them.", "values": {"filled_shells": {"Cs 5p": {"electrons_per_atom": 6.0, "centre_eV": -8.46, "lower_mark_eV": -8.8, "upper_mark_eV": -8.2}, "S 3p": {"electrons_per_atom": 4.9, "centre_eV": -2.03, "lower_mark_eV": -5.4, "upper_mark_eV": -0.2}}, "shares_within_0.3_eV_of_the_valence_band_top_percent": {"S 3p": 93, "the rest": 7}, "shares_within_0.3_eV_of_the_conduction_band_bottom_percent": {"S 3p": 37, "the rest": 63}, "shares_of_the_highest_filled_state_percent": {"S 3p": 94, "the rest": 6}, "shares_of_the_lowest_empty_state_percent": {"S 3p": 30, "the rest": 70}}, "structure": {"cell": {"a": 6.277, "c": 16.691}, "sites": [["Cs", "8b", 0.0113, 0.3102, 0.1245], ["S", "8b", 0.0071, 0.1891, 0.7144]], "relaxed_in": "r²SCAN+rVV10", "starting_structure": "a calculated one from the Alexandria database"}, "ground_state": {"method": "r²SCAN+rVV10", "program": "our DFT code", "energy_above_hull_meV_per_atom": 12, "magnetic_order": "none"}, "notes_on_the_results": {"notes": ["The highest energy at which Cs 5p holds most of the states is −8.14 eV, and the next band begins 4.15 eV above that.", "The rest of the states lies in shells that aren't named, such as most elements' outer s, or in no orbital, as between the atoms. At the conduction-band bottom it is so large that the named shells are a poor description. Most metals' empty p shells aren't projected on, so their neighbours' counts and shares take in part of that weight.", "The remaining notes are on the crystal's structure and ground state.", "The crystal lies 12 meV per atom above another structure of this formula, one built by analogy with a form of CsTe, in space group Pbam."]}, "run_times": {"this_property": ["Our DFT code, r²SCAN+rVV10 single point with density of states (16 atoms, 48 k-points, 324-point k-mesh for the density of states): 86 s on 16 vCPUs (Intel Xeon)."]}}